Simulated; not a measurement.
{"formula": "Cd2ZnTe2Se", "space_group": "Cmc2_1", "property": "Bader charges", "method": {"name": "r²SCAN+rVV10, with Bader's analysis of the density", "program": "our DFT code", "known_error": "In our tests on over 100 crystals, our DFT code's and VASP's mean charges of an element differed by 0.01 e in the median, and by about 0.3 e at most, in perchlorates, where our DFT code's match a calculation with all the electrons."}, "notes": ["A Bader charge is not an oxidation state: in a salt it's usually smaller, and in an alloy it also counts how the atoms share the space.", "Our own script averages the atoms' charges, and gives any maximum of the density on a bond between two like atoms of a non-metal or metalloid to those atoms.", "The values leave out spin–orbit coupling.", "The remaining notes are on the crystal's structure and ground state.", "The gap in r²SCAN+rVV10 is typically 20 to 30% too narrow, by our tests.", "With spin–orbit coupling a gap in r²SCAN+rVV10 is usually too narrow, so it needn't be nearer the real one than the gap without."], "values": {"mean_charges_e": {"Cd": 0.66, "Zn": 0.73, "Te": -0.62, "Se": -0.81}, "mean_basin_volumes_Å3": {"Cd": 23.4, "Zn": 16.0, "Te": 42.2, "Se": 33.4}}, "structure": {"cell": {"a": 13.295, "b": 7.591, "c": 7.157}, "sites": [["Cd", "8b", 0.1565, 0.1777, 0], ["Zn", "4a", 0, 0.3557, 0.477], ["Te", "8b", 0.1563, 0.1799, 0.6062], ["Se", "4a", 0, 0.3558, 0.1319]], "relaxed_in": "r²SCAN+rVV10", "starting_structure": "a calculated one from the Alexandria database"}, "ground_state": {"method": "r²SCAN+rVV10", "program": "our DFT code", "energy_above_hull_meV_per_atom": 30, "magnetic_order": "none"}, "run_times": {"this_property": ["Our DFT code, r²SCAN+rVV10 single point with Bader charges (12 atoms, 120 k-points): 41 s on 4 vCPUs (AMD EPYC)."]}}